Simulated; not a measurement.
{"formula": "GdMn12", "space_group": "Imm2", "property": "Mössbauer parameters", "of": {"nucleus": "155Gd"}, "method": {"name": "r²SCAN", "program": "dft", "known_error": "In our tests its isomer shifts missed 17 measured ones by 0.02 mm/s on average, of a range of 0.7."}, "notes": ["The parameters are for atoms at rest. Velocities are for the γ ray of 86.5 keV. The coupling is eQVzz, for the ground level's tabulated quadrupole moment Q of +1270 mb (Stone, IAEA, INDC(NDS)-0833, 2021).", "The isomer shift is against a source in SmPd₃, from the density at the nucleus by a straight line that is fitted to the measured shifts of 17 sites. Thirteen of those sites are in closely related silicides, and none is in an oxide. In our tests on three metals, Vzz was 0.4 to 1.6 times the measured one.", "Spin–orbit coupling is left out, which can move the gradients at and beside Gd. In our tests it moved some heavy elements' by next to nothing, and Bi's in Bi₂Se₃ by over half.", "The gradients are those of the magnetic state, whose order, uneven filling of the orbitals or slight distortion can give a site a gradient or an asymmetry that the structure's symmetry forbids.", "The remaining notes are on the crystal's structure and ground state.", "A non-collinear magnetic order, of which none was calculated, may be lower.", "r²SCAN can give a metal moments that are too large, or that the real one lacks, and can choose the wrong order.", "r²SCAN's large moments on Mn made several metals' volumes over 5% too large in our tests."], "caution": "The crystal's structure or ground state is in some doubt; see the notes after the results.", "values": {"sites": {"Gd": {"isomer_shift_mm_per_s": 0.34, "quadrupole_coupling_mm_per_s": 2.48, "Vzz_1e21_V_per_m2": 5.63, "asymmetry": 0.11, "Vzz_axis": "along c"}}}, "structure": {"cell": {"a": 9.089, "b": 9.099, "c": 5.05}, "sites": [["Gd", "2a", 0, 0, 0], ["Mn", "4c", 0.2263, 0, 0.4693], ["Mn", "4c", 0.3523, 0, 0.9584], ["Mn", "4d", 0, 0.2267, 0.5248], ["Mn", "4d", 0, 0.3523, 0.0325], ["Mn", "8e", 0.2468, 0.2551, 0.7439]], "relaxed_in": "r²SCAN", "starting_structure": "a measured one from the Crystallography Open Database"}, "ground_state": {"method": "r²SCAN", "program": "dft", "energy_above_hull_meV_per_atom": 19, "magnetic_order": "antiferromagnetic"}, "notes_on_the_results": {"notes": ["No hyperfine field is given, since in our tests at Eu and Gd its contact part was 3 to 8 times the whole measured field.", "The remaining notes are on the crystal's structure and ground state.", "Its volume ends 17% larger than in the measured structure from which it began, which is beyond the usual error.", "The crystal's structure is within 0.1 Å of space group I-4m2.", "The crystal's relaxation began in space group I4/mmm with 13 atoms in the primitive cell, and didn't keep that symmetry."]}, "run_times": {"this_property": ["r²SCAN single point with electric field gradients, 2 runs (26 atoms, spin-polarised): 1.7 min (224 k-points) and 1.9 min (128 k-points) on 16 vCPUs (AMD EPYC)."]}}